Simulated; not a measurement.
{"formula": "Sc2Co5InB2", "space_group": "P4/mbm", "property": "a calculation that gave no result", "of": {"calculation": "magnetocrystalline anisotropy", "settings": {"functional": "r2SCAN", "self-consistent": false}}, "method": {"name": "magnetocrystalline anisotropy, for the crystal as relaxed in r²SCAN", "program": "dft"}, "notes": ["The remaining notes are on the crystal's structure and ground state.", "r²SCAN puts the magnetic metals Cr, Fe and Co too low in energy beside many of their compounds, so one that has been made can seem unstable, most of all where that element is among its competing phases.", "r²SCAN can give a metal moments that are too large, or that the real one lacks, and can choose the wrong order."], "structure": {"cell": {"a": 8.898, "c": 2.984}, "sites": [["Sc", "4g", 0.1765, 0.6765, 0], ["Co", "2c", 0, 0.5, 0.5], ["Co", "8j", 0.0698, 0.2321, 0.5], ["In", "2a", 0, 0, 0], ["B", "4g", 0.3817, 0.8817, 0]], "relaxed_in": "r²SCAN", "starting_structure": "a calculated one from the Alexandria database"}, "ground_state": {"method": "r²SCAN", "program": "dft", "energy_above_hull_meV_per_atom": 10, "magnetic_order": "ferrimagnetic", "kind_of_order_is_decided_in_this_method": false}, "notes_on_the_results": {"notes": ["The anisotropy is not settled, since the spins' response to spin–orbit coupling comes out unstable. An unstable response may be the method's fault, or the calculated collinear order may be no minimum."]}, "run_times": {"this_calculation": ["r²SCAN single point with force-theorem magnetic anisotropy, stopped by an error, 3 runs (20 atoms, 162 k-points, spin-polarised): 2.9 to 5.7 min each on 16 vCPUs (AMD EPYC), summing to 12 min."]}}